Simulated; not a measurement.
{"formula": "Ba5SrO6", "space_group": "C2/m", "property": "point defect", "of": {"defect": "Ba on Sr's site"}, "method": {"name": "DD-RSH-CAM supercell at one k-point, with the atoms held where r²SCAN left them after a search in PBEsol, and corrected for its size", "program": "VASP 6.6.1, with our DFT code for the band gap and the permittivities, and pydefect 0.10.1 for the correction", "known_error": "This sort of defect wasn't checked systematically, but donors' levels deeper than 0.1 eV were 0.4 eV from measured ones on average, and anion vacancies' 0.2 eV."}, "notes": ["Charges from +2 to −2 were calculated, in a supercell of 48 atoms whose images lie 10.3 Å apart. There, at one mean-value k-point, away from Γ, VASP relaxed 16 defect structures with PBEsol, and then, with r²SCAN, the best at each charge that the defect held. A relaxation stops, often at its first step in the second functional, once it is predicted to gain under 4 meV more in the first or 8 meV in the second, and that gain is counted. One that runs out of steps may have up to 50 meV left. The size correction (after Kumagai and Oba) uses a static permittivity of 47 to 50 by axis.", "An electron that might trap itself beside it wasn't sought. This Ba has no valence electron left to give once the defect's charge is 0, so at +2 the further holes are on the host's atoms. Only the nearest neighbours are listed, so longer bonds may be left out.", "In our tests on nine oxides of Zn, Cd or main-group metals, DD-RSH-CAM's gap was always wider than the measured one, by 0.7 eV on average. So this gap may be too wide, and levels may lie nearer one edge or both than is given.", "The remaining notes are on the crystal's structure and ground state.", "The gap in r²SCAN is typically 20 to 30% too narrow, by our tests."], "caution": "Some of these results are doubtful; see the notes after them.", "structure": {"cell": {"a": 6.717, "b": 11.636, "c": 6.706, "beta": 109.49}, "sites": [["Ba", "2a", 0, 0, 0], ["Ba", "4g", 0, 0.3355, 0], ["Ba", "4h", 0, 0.1672, 0.5], ["Sr", "2d", 0, 0.5, 0.5], ["O", "4i", 0.2611, 0, 0.7452], ["O", "8j", 0.2415, 0.3398, 0.7439]], "relaxed_in": "r²SCAN", "starting_structure": "a calculated one from the Alexandria database"}, "values": {"host_band_gap_eV": 4.78, "stable_charges": null, "transition_levels": [{"charges": "+2/0", "above_valence_band_eV": null, "below_conduction_band_eV": null}]}, "ground_state": {"method": "r²SCAN", "program": "our DFT code", "energy_above_hull_meV_per_atom": 13, "magnetic_order": "none"}, "notes_on_the_results": {"notes": ["VASP then ran DD-RSH-CAM on two of the defect's structures and on the perfect cell, with the atoms held. Those are the states that were stable in r²SCAN or might become so, and the hybrid hasn't tested any other charge. The valence-band top is the perfect cell's highest level, moved by r²SCAN's step from its k-point to the true top, and the gap of 4.8 eV is DD-RSH-CAM's by our DFT code. DD-RSH-CAM's share of exact exchange falls from 100% at short range to 26% at long range, which is the inverse of the crystal's electronic permittivity, and is half way between at 0.4 Å.", "As the Fermi level rises through the gap, the defect's charge seems to go from +2 to 0. (+2/0) isn't settled: at a charge of +1, its electron might trap itself in so polar a crystal, and no distortion that would trap it was calculated. Whatever that state's energy, the charges +2 and 0 cross 0.83 eV above the valence-band top and 3.94 eV below the conduction-band bottom. The charge of 0 may not be stable at all, since the state at a charge of +1 may lie lower. No negative state was found to be stable in the gap.", "Counting from the valence-band top, the study from r²SCAN's energies, in HSE06's gap of 3.5 eV, has no level in the gap.", "At a charge of 0, it has 6 O at 2.75 Å, where Sr had 6 O at 2.65 Å. At a charge of +2, it has 6 O at 2.54 to 2.82 Å, where Sr had 6 O at 2.65 Å, and lies 0.5 Å off the site, and 2 O atoms have moved 1.0 to 1.2 Å off their sites, and two O have formed a bond of 1.53 Å.", "At a charge of +2, DD-RSH-CAM leaves a force of 1.1 eV/Å, net of any in the perfect cell, on an atom, so that state might gain up to some tenths of an eV by relaxing."]}, "run_times": {"this_property": ["Our DFT code, r²SCAN DFPT permittivity and Born charges with their ground state (12 atoms, 4×4×4 k-mesh, further k-points of its own for the field's response): 17 s on 16 vCPUs (AMD EPYC).", "Our DFT code, RPA@r²SCAN dielectric matrix at one q-point with its ground state (12 atoms, 3 k-points, 1,031 empty bands, 150 eV screening cutoff): 17 s on 16 vCPUs (AMD EPYC).", "Our DFT code, DD-RSH-CAM single point (12 atoms, 36 k-points): 59 s on 16 vCPUs (AMD EPYC).", "Our DFT code, DD-RSH-CAM's screened stand-in single point with band energies (12 atoms, 36 k-points, bands at 1 k-point): 68 s on 16 vCPUs (AMD EPYC).", "Our DFT code, r²SCAN single point (12 atoms, 36 k-points): 8 s on 4 vCPUs (Intel Xeon 6975P-C).", "Our DFT code, HSE06 single point with band energies (12 atoms, 36 k-points, bands at 1 k-point): 40 s on 16 vCPUs (AMD EPYC).", "Our DFT code, r²SCAN single point with band energies (12 atoms, 100 k-points, bands at 4 k-points): 15 s on 4 vCPUs (Intel Xeon Platinum 8124M).", "Our DFT code, r²SCAN DFPT Γ-point phonons, permittivity and Born charges with their ground state (12 atoms, 4×4×4 k-mesh, further k-points of its own for the field's response): 95 s on 4 vCPUs (Intel Xeon 6975P-C).", "pydefect, finite-size charge corrections, 15 runs: 2 to 3 s each on 4 vCPUs (AMD EPYC), summing to 32 s.", "Its runs, timed or not, include those on the perfect crystal, and the semilocal search for the defect's structures."]}}